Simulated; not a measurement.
{"reaction": "TeH(hmds) → TeH + hmds", "what": "Loss of hmds from (bis(trimethylsilyl)amido)hydridotellurium as a radical, in the gas", "ligands": {"hmds": "bis(trimethylsilyl)amido"}, "about": "Each species is calculated as one uncharged molecule in vacuum, in its lowest form found, whatever its form in a real solid, liquid or vapour. Molecules are chosen to fill series, and some have never been made.", "series": ["Loss of hmds from MH(hmds) as a radical, in the gas", "Loss of X from TeHX as a radical, in the gas", "Loss of hmds from Te(hmds)Z as a radical, in the gas"], "method": {"program": "The DFT code, in Gaussian basis sets, with all electrons and scalar relativity (X2C).", "structures": "Shapes, conformers and spins were searched with the learned potential OrbMol-v2. The lowest few of each spin were then relaxed in PBE0-D3(BJ), which also gave the harmonic vibrations. That used x2c-TZVPPall on C and H, and the energies' basis on other atoms.", "energies": "Single points on those structures, each with a search for lower electronic states, in x2c-TZVPPall (quadruple zeta from K on) with added diffuse functions, and with no counterpoise correction. Open shells are unrestricted, and so is a singlet where that lowers it. Each species has the spin that is lowest in ωB97M-V, which is the main method. ωB97M(2) is a double hybrid.", "CCSD(T)": "On restricted Hartree–Fock orbitals, in x2c-TZVPPall, plus MP2's change on going to x2c-QZVPPall with added diffuse functions. Hf to Hg instead have cc-pwCVTZ-PP and cc-pwCVQZ-PP, with core potentials. The valence is correlated, with any shells just under it, and the rest is frozen. It isn't extrapolated to a complete basis.", "thermal_terms": "An ideal gas at 1 bar, of rigid rotors with PBE0-D3(BJ)'s unscaled harmonic vibrations. The entropy of modes under about 100 cm⁻¹ is damped by Grimme's formula. Only one conformer counts, so entropies and free energies of floppy molecules are rough. All the methods share these terms, and the spin–orbit shift.", "charges_and_bond_orders": "Intrinsic charges and spin populations come from the DFT code's own form of intrinsic atomic orbitals, and bond orders are Wiberg–Mayer indices in similar orbitals.", "spin_orbit_coupling": "Its shift is that of self-consistent two-component PBE0, in a triple-zeta basis with spin–orbit core potentials on heavy atoms. A light degenerate radical has its first-order lowering instead, and a free F, Cl or Br atom has its hydride's shift plus that lowering (an atom's from the DFT code's built-in PBE atom)."}, "check_against_measurements": "This reaction counts as unchecked, as the check had too few cases like it. On 36 measured main-group bond enthalpies (nearly all to H, halogens or alkyls, and none of them to Ga or In), ωB97M-V is off by a mean of 10 kJ/mol (3.1%), and passes the marks that were set beforehand.", "check_of_the_search": "Of 139 random reactions that were searched again, with 2.5 times the effort and other random starts, 0 of 263 species and 2 of 32 saddles came out over 4 kJ/mol lower. The largest fall in a barrier was 41 kJ/mol (13%). The reaction enthalpies moved by a mean of 0.1 kJ/mol (0.04%). That leaves out 1 whose repeat hadn't ended.", "doubts": ["TeH has a degenerate ground state, whose spin–orbit lowering (about 22 kJ/mol to first order) is treated only roughly, and may be missed in part or wholly. Every method shares that error."], "products_less_reactants": {"enthalpy_at_298_K_kJ_per_mol": {"ωB97M-V": 224.8, "PBE0-D3(BJ)": 223.0, "r²SCAN-D4": 203.7, "ωB97M(2)": 237.6, "CCSD(T)": 234.5}, "agreement": "The 5 values agree on its sign. They span 34 kJ/mol, or 15% of ωB97M-V's.", "its_parts_kJ_per_mol": {"ωB97M-V electronic energy": 257.5, "spin–orbit shift": -24.1, "PBE0-D3(BJ) zero-point energy": -12.7, "heating to 298 K": 4.1}, "PBE0-D3(BJ)_entropy_at_298_K_J_per_mol_K": 172, "ωB97M-V_Gibbs_energy_at_1_bar_kJ_per_mol": {"298 K": 173, "500 K": 139, "700 K": 105}, "D3(BJ)_dispersion's_part_of_PBE0's_value_kJ_per_mol": 23.6}, "the_broken_bond_in_PBE0-D3(BJ)": {"ligand": "hmds", "distances_Å": {"Te–N": 2.028}, "bond_order": 0.91, "relaxed_force_constant_N_per_m": 277, "ligand's_intrinsic_charge_e": -0.3, "ligand's_Bader_charge_e": -0.44, "electronic_energy_to_part_the_unrelaxed_fragments_kJ_per_mol": 265, "their_relaxation_afterwards_kJ_per_mol": {"the rest": 0, "the ligand": -10}}, "ceilings_on_the_rate": {"method": "A rough ceiling, as no path was searched: the equilibrium constant, times the rate at which the two products would rejoin if every collision of hard spheres 5 Å across did so, and at most kT/h. A barrier to rejoining, a change of spin or the need to line up makes the real rate lower, perhaps by powers of ten. It's the forward rate alone, in the high-pressure limit, so a small molecule at a reactor's pressure can be far slower, and a surface far faster. The rates aren't checked against measurements, and an error of 10 kJ/mol changes one 8-fold at 300 °C. The methods share their entropies, whose error can be tenfold too, and isn't in the spread.", "200 °C": {"log10_of_the_rate_per_s": {"ωB97M-V": -6.2, "PBE0-D3(BJ)": -6.0, "r²SCAN-D4": -3.8, "ωB97M(2)": -7.6, "CCSD(T)": -7.2}, "spread_across_methods_in_powers_of_ten": 3.7, "in_ωB97M-V": {"set_by": "the products' parting", "ΔH_kJ_per_mol": 224, "log10_of_the_prefactor_of_exp(−ΔH/RT)_per_s": 18.6}}, "300 °C": {"log10_of_the_rate_per_s": {"ωB97M-V": -1.9, "PBE0-D3(BJ)": -1.7, "r²SCAN-D4": 0.0, "ωB97M(2)": -3.0, "CCSD(T)": -2.8}, "spread_across_methods_in_powers_of_ten": 3.1, "in_ωB97M-V": {"set_by": "the products' parting", "ΔH_kJ_per_mol": 223, "log10_of_the_prefactor_of_exp(−ΔH/RT)_per_s": 18.5}}, "400 °C": {"log10_of_the_rate_per_s": {"ωB97M-V": 1.1, "PBE0-D3(BJ)": 1.3, "r²SCAN-D4": 2.7, "ωB97M(2)": 0.1, "CCSD(T)": 0.4}, "spread_across_methods_in_powers_of_ten": 2.6, "in_ωB97M-V": {"set_by": "the products' parting", "ΔH_kJ_per_mol": 223, "log10_of_the_prefactor_of_exp(−ΔH/RT)_per_s": 18.4}}}, "species": [{"species": "TeH(hmds)", "name": "(bis(trimethylsilyl)amido)hydridotellurium", "formula": "C6H19NSi2Te", "spin": "singlet", "starts_relaxed": {"by the learned potential": 32, "by DFT, until clearly higher": 3}, "in_PBE0-D3(BJ)": {"bonds_to_the_centre": [{"ligand": "H", "count": 1, "distances_Å": {"Te–H": 1.671}, "bond_order": 0.95, "relaxed_force_constant_N_per_m": 253, "ligand's_intrinsic_charge_e": -0.05}, {"ligand": "hmds", "count": 1, "distances_Å": {"Te–N": 2.028}, "bond_order": 0.91, "relaxed_force_constant_N_per_m": 277, "ligand's_intrinsic_charge_e": -0.3}], "angles_degrees": {"H–Te–N": [97]}, "centre's_charge_e": {"intrinsic": 0.35, "Bader": 0.69}, "dipole_moment_D": 0.41, "highest_filled_level_eV": -6.13, "orbital_gap_eV": 5.03, "zero_point_energy_kJ_per_mol": 618.0, "entropy_at_298_K_J_per_mol_K": 569, "strongest_harmonic_infrared_bands_[cm⁻¹,km/mol]": [[837, 126], [859, 143], [887, 287], [947, 452], [1271, 162]], "atoms_Å": "Te 0.000 0.000 0.000; H -1.640 -0.245 -0.205; C -1.927 3.155 -0.423; Si -0.125 3.014 -0.912; C 0.199 4.253 -2.279; C 0.969 3.469 0.535; N 0.239 1.387 -1.460; Si 0.328 0.838 -3.124; C 0.763 -0.977 -3.218; C 1.665 1.767 -4.051; C -1.328 1.098 -3.964; H -2.173 2.491 0.408; H -2.577 2.900 -1.264; H -2.161 4.177 -0.114; H -0.373 4.055 -3.186; H 1.257 4.306 -2.541; H -0.100 5.239 -1.913; H 0.786 4.507 0.827; H 0.783 2.839 1.405; H 2.023 3.377 0.265; H 1.694 -1.200 -2.694; H 0.898 -1.238 -4.271; H -0.013 -1.623 -2.806; H 1.835 1.280 -5.015; H 1.410 2.808 -4.247; H 2.605 1.745 -3.496; H -2.111 0.535 -3.450; H -1.622 2.150 -3.966; H -1.298 0.759 -5.002"}}, {"species": "TeH", "name": "tellurium monohydride", "formula": "HTe", "spin": "doublet", "⟨S²⟩_in_ωB97M-V": 0.753, "starts_relaxed": {"by the learned potential": 8, "by DFT, until clearly higher": 1}, "in_PBE0-D3(BJ)": {"bonds_to_the_centre": [{"ligand": "H", "count": 1, "distances_Å": {"Te–H": 1.659}, "bond_order": 1.0, "relaxed_force_constant_N_per_m": 273, "ligand's_intrinsic_charge_e": 0.0}], "centre's_charge_e": {"intrinsic": 0.0, "Bader": 0.21}, "centre's_intrinsic_spin_population": 1.03, "dipole_moment_D": 0.15, "highest_filled_level_eV": -6.45, "orbital_gap_eV": 2.22, "zero_point_energy_kJ_per_mol": 12.9, "entropy_at_298_K_J_per_mol_K": 213, "strongest_harmonic_infrared_bands_[cm⁻¹,km/mol]": [[2153, 36]], "atoms_Å": "Te 0.000 0.000 0.000; H -0.089 0.366 1.616"}}, {"species": "hmds", "name": "bis(trimethylsilyl)aminyl radical", "formula": "C6H18NSi2", "smiles": "C[Si](C)(C)[N][Si](C)(C)C", "spin": "doublet", "⟨S²⟩_in_ωB97M-V": 0.754}], "run_times": ["search over shapes, conformers and spins, with the learned potential OrbMol-v2, 3 runs (2 to 29 atoms): 10 to 100 s each on 4 vCPUs (AMD EPYC, Intel Xeon).", "PBE0-D3(BJ) relaxations and vibrations, in the DFT code (29 atoms): 440 s on 16 vCPUs (AMD EPYC).", "single points in four functionals, with PBE0's charges and bond orders, in the DFT code (29 atoms): 318 s on 16 vCPUs (AMD EPYC).", "PBE0-D3(BJ) relaxations and vibrations, in the DFT code (2 atoms): 12 s on 4 vCPUs (AMD EPYC).", "single points in four functionals, with PBE0's charges and bond orders, in the DFT code (2 atoms): 10 s on 4 vCPUs (AMD EPYC).", "PBE0-D3(BJ) relaxations and vibrations, in the DFT code (27 atoms): 251 s on 8 vCPUs (AMD EPYC).", "single points in four functionals, with PBE0's charges and bond orders, in the DFT code (27 atoms): 218 s on 8 vCPUs (AMD EPYC).", "PBE0 single points without and with spin–orbit coupling, in the DFT code, 2 runs (27 to 29 atoms): 43 to 136 s each on 8 vCPUs (AMD EPYC).", "CCSD(T) in a triple-zeta basis, and MP2 in a quadruple-zeta one, in the DFT code, 2 runs (27 to 29 atoms): 41 to 80 s each on one H200.", "PBE0 single points without and with spin–orbit coupling, in the DFT code (2 atoms): 4 s on 4 vCPUs (AMD EPYC).", "CCSD(T) in a triple-zeta basis, and MP2 in a quadruple-zeta one, in the DFT code (2 atoms): 5 s on 4 vCPUs (AMD EPYC).", "PBE0-D3(BJ) single points of the two unrelaxed fragments, in the DFT code (27 atoms): 20 s on 8 vCPUs (Intel Xeon)."]}